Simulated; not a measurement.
{"formula": "RbAuNpSe3", "space_group": "Cmcm", "property": "refractive index and optical absorption", "method": {"name": "r²SCAN+rVV10 by independent particles, moved to HSE06's gap, without excitons, local fields, phonons or spin–orbit coupling", "program": "dft", "known_error": "We have no test on magnets, and in our tests on 54 other crystals with direct gaps over 1.2 eV, it missed the refractive index measured below the gap by 3% on average."}, "notes": ["In a magnet one shift for all transitions is crude, and those within an ion's own shell, which colour many such crystals, are missing. With Np, spin–orbit coupling could lower the edge by anything from almost nothing to about 1.2 eV, and no value from this spectrum is corrected for that. If p, d or f levels of Au and Np form a band edge, spin–orbit coupling mixes them, which can brighten a weak or forbidden transition, though not one that parity forbids, and can shrink the spread between polarisations. r²SCAN+rVV10 misplaces the f levels of Np, so the transitions from or to them are unreliable.", "Spin–orbit coupling, which is left out, splits a partly filled f shell, and may change the gap and this spectrum markedly.", "The onsets share the error of HSE06's gap. We have no test on such magnets, and in our tests on four magnetic dioxides of actinides HSE06 missed the measured gap by 0.3 eV on average.", "The remaining notes are on the crystal's structure and ground state.", "A partly filled 5f shell has several states in r²SCAN, and a calculation can end in one that is up to 0.1 eV per atom above the lowest, with another gap and another ranking of the magnetic orders.", "The ground state's moments on neptunium are the spins alone, without the orbital moments that spin–orbit coupling brings. The real moments on neptunium, and their order, may be quite different, or they may vanish.", "r²SCAN puts the filled 5f levels of neptunium too high and the empty ones too low, so the real gap may be much wider than r²SCAN's.", "r²SCAN+rVV10 can choose the wrong magnetic order, or give one to a crystal that really has none."], "caution": "The crystal's structure or ground state is in some doubt; see the notes after the results.", "structure": {"cell": {"a": 4.186, "b": 14.936, "c": 10.687}, "sites": [["Rb", "4c", 0, 0.2515, 0.25], ["Au", "4c", 0, 0.5438, 0.25], ["Np", "4a", 0, 0, 0], ["Se", "4c", 0, 0.9335, 0.25], ["Se", "8f", 0, 0.3722, 0.5421]], "relaxed_in": "r²SCAN+rVV10", "starting_structure": "a calculated one from the Open Quantum Materials Database"}, "values": {"refractive_index_at_long_wavelengths": 2.68, "electronic_permittivity": 7.21, "refractive_index_at_589_nm": 2.91, "refractive_index_at_589_nm_by_polarisation": {"along a": 2.74, "along b": 2.57, "along c": 3.42}, "birefringence_at_long_wavelengths": 0.45, "birefringence_at_589_nm": 0.849, "abbe_number": null, "onset_of_direct_absorption_at_1_per_μm_eV": 1.72, "onset_above_band_gap_eV": 0.3, "onset_of_direct_absorption_at_10_per_μm_eV": 1.89, "direct_absorption_at_589_nm_per_μm": 17, "efficiency_of_an_ideal_solar_cell_0.5_μm_thick_by_direct_absorption_percent": 22.6}, "ground_state": {"method": "r²SCAN+rVV10", "program": "dft", "energy_above_hull_meV_per_atom": 0, "magnetic_order": "antiferromagnetic"}, "notes_on_the_results": {"notes": ["Every transition is moved up by 0.74 eV, which makes the least direct gap 1.57 eV, as in HSE06. The band gap in HSE06 is 1.42 eV, and without phonons nothing is absorbed between the two.", "The transition across r²SCAN+rVV10's least direct gap is forbidden or nearly so: its Kane energy 2|p|²/m is under 0.01 eV. The first transition at that point whose mean Kane energy is 1 eV or more lies 1.34 eV higher.", "Some polarisation reaches 1 per μm at 1.69 eV, and at 1.93 eV all of them do, a spread of 0.24 eV. By axis, it is first reached at 1.69 eV along a, 1.93 eV along b and 1.77 eV along c.", "Up to 9 eV, the mean ε₂, smoothed by 0.1 eV, has peaks of 3.9 at 2.1 eV, 4.9 at 3.6 eV and 7.5 at 5.1 eV.", "Light of 589 nm lies above the direct gap, so the index there is the real part of a complex one, which we haven't tested and which can change fast with the wavelength. The mean index doesn't rise from 656 nm to 486, where it is 3.35 and 2.87, so it has no Abbe number.", "Sunlight (AM1.5G) offers 32.2 mA/cm² above the band gap of 1.42 eV, of which a film 500 nm thick on a mirror, with no reflection at its front, absorbs 22.1 by direct transitions. With only the radiative loss of a perfect absorber with that gap, a film's efficiency would be 22.6%.", "The remaining notes are on the crystal's structure and ground state.", "The ground state's band edges weren't searched for again with spin–orbit coupling, so its gap with that may be too wide."]}, "run_times": {"this_property": ["HSE06 single point with band energies, with its SCF unconverged, 2 runs (24 atoms, 12 k-points, bands at 6 k-points, spin-polarised): 6.7 to 9.3 min each on 32 vCPUs (Intel Xeon).", "PBEsol+U single point, 2 runs (24 atoms, 6 k-points, spin-polarised): 53 s to 11 min each on 4 vCPUs (Intel Xeon).", "PBEsol+U search for the lowest filling of the orbitals (24 atoms, 6 k-points, spin-polarised, light settings): 2.1 min on 4 vCPUs (Intel Xeon).", "HSE06 single point with band energies (24 atoms, 12 k-points, bands at 6 k-points, spin-polarised): 69 min on 32 vCPUs (Intel Xeon).", "r²SCAN+rVV10 single point with independent-particle optics, with its SCF unconverged (24 atoms, 60 k-points, 167 empty bands, spin-polarised): 13 min on 16 vCPUs (Intel Xeon).", "r²SCAN+rVV10 single point with independent-particle optics, 2 runs (24 atoms, 60 k-points, spin-polarised): 14 min (1 k-point for the optics, 85 empty bands) and 52 min (167 empty bands, k·p interpolation between the k-points) on 32 vCPUs (Intel Xeon).", "Together these used 85 vCPU-hours."]}}